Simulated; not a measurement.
{"fragment": "PO", "formula": "PO", "face": "Rh(211)", "about": "Part of a network of reactions for the thermal atomic layer deposition of Rh on itself. The slab was cut from the crystal at rev-vdW-DF2's lattice (a = 3.811 Å), and is 8.4 Å thick, with its lowest 50% of atoms held. It has (111) terraces three atoms wide, between (100) steps. In rev-vdW-DF2's tests of this slab with Cl, CO and an adatom, a finer k-mesh than the energies' moved an energy of adsorption by up to 0.02 eV (1.3%), a wider cell (where the site was the same) by 0.006 eV (0.4%), and more held layers by 0.03 eV (1.7%), where the percentages are of those energies' mean size. The clean slab has no moment in rev-vdW-DF2, but r²SCAN+rVV10 has a magnetic state that is 2 meV an atom lower, which isn't used.", "method": "Plane-wave PAW DFT. rev-vdW-DF2 made the structures and vibrations, from starts that learned potentials proposed, and r²SCAN+rVV10, optB88-vdW and RPBE are single points on those structures. optB88-vdW is close kin to rev-vdW-DF2, so their agreement shows little, and RPBE has no dispersion, so it binds large fragments too weakly. A star marks what is adsorbed. Each fragment is alone in its cell on a clean face, where a film that grows is crowded and rough. Energies are electronic, with no zero-point energy unless they say so. The slab is Rh72, with its lowest 36 atoms held, in a cell of 1.07 nm² by 22.5 Å, with a dipole correction. Its k-mesh is 2×2 shifted for structures and 3×3 for energies, which are extrapolated from a Gaussian smearing of 0.2 eV. Each energy had a search for lower electronic states. rev-vdW-DF2's also tested for a magnet, and the other methods have spin only where it found one. Free molecules and solids were relaxed in rev-vdW-DF2 too, in cells and meshes of their own, and each method has one cutoff for them and the slab. Atoms count as bonded within 1.22 times the sum of their covalent radii plus 0.1 Å, and hollows of different stacking aren't told apart. Wavenumbers are with the slab held still, so by the reduced mass the stretch of a bond to one of its atoms is too low, by up to about half where that atom is much the lighter.", "search": "The learned potential PET-MAD relaxed 40 starts, which were made by docking it at random sites. It then tried 16 changes to the lowest. Another learned potential relaxed 48 more starts. DFT relaxed 5 of the proposed structures.", "known_errors": ["Against 9 binding energies of H, O and small molecules on Ru, Rh and Ir, derived from measurements, the mean absolute error was 0.33 eV (29% of the mean size) in rev-vdW-DF2, 0.49 (43%) in r²SCAN+rVV10, 0.33 (29%) in optB88-vdW and 0.29 (25%) in RPBE. In rev-vdW-DF2, all of them were too strong. RPBE's error is mostly that of NH₃ and two alkanes, which it binds too weakly or not at all. In rev-vdW-DF2, 7 differences between them of over 0.2 eV (0.61 on average) were 25% off, and 100% had the right sign. So rev-vdW-DF2 missed our pass mark (0.2 eV and 25%, with differences under 50% off and 85% right in sign). Trends between faces are barely tested. No measured case had a halogen, a precursor or a large ligand, or was on Mo or a compound.", "No measured case had B, Si, P, a bare cluster or a C–C scission, and the error in an energy of formation grows with each atom.", "A random 75 early fragments were searched again, about three times as hard and from another seed. In rev-vdW-DF2 that found a state over 0.1 eV lower (3% of a mean formation energy) in 6 of them, by at most 0.8 eV. The larger ones among them had had about 50 to 65 starts on PET-MAD, where later ones have 112."], "formation_energy_eV": {"reaction": "H2O(g) + PH3(g) → PO* + 2.5 H2(g)", "rev-vdW-DF2": -2.72, "r²SCAN+rVV10": -3.03, "optB88-vdW": -2.64, "RPBE": -1.95, "range": "1.08 eV, 42% of their mean size (0.39 eV without RPBE)", "signs": "agree"}, "in_rev-vdW-DF2": {"bonded": "O to 1 Rh; P to 5 Rh", "bonds_to_the_slab_Å": {"O1–Rh(s)": [2.35], "P2–Rh(s)": [2.33, 2.33, 2.34, 2.34, 2.78]}, "own_bonds_Å": {"O1–P2": 1.54}, "bader_charge_e": -0.17, "bader_charges_e": {"O1": -1.27, "P2": 1.1}, "work_function_eV": {"clean": 5.15, "with_it": 5.43}, "d_band_centre_of_the_bonded_atoms_when_clean_eV": -1.76, "largest_move_of_a_slab_atom_Å": 0.12, "wavenumbers_cm-1": "145 164 236 261 283 980", "poses_and_their_eV_above_it_on_the_structures_mesh": [["O to 1 Rh; P to 5 Rh", 0.0], ["P to 5 Rh", 0.02], ["O to 2 Rh; P to 5 Rh", 0.34], ["P to 3 Rh", 0.45]], "structure_Å": "O1 0.00 0.00 1.34; P2 -0.79 -0.97 0.43; Rh(s) 0.84 1.03 -0.60; Rh(s) 0.51 -1.55 -1.41; Rh(s) -1.62 0.19 -1.41; Rh(s) -3.03 -1.55 0.05; Rh(s) -0.91 -3.28 0.05"}, "run_times": ["a search for a fragment's poses with the learned potential PET-MAD (74 atoms): 114 s on 16 vCPUs (AMD EPYC).", "relaxations with a learned potential, and not DFT (74 atoms): 6 s on one shared H100.", "rev-vdW-DF2 relaxation of a slab, 6 runs (72 to 74 atoms): 34 to 235 s each on 16 vCPUs (AMD EPYC, Intel Xeon).", "rev-vdW-DF2 single point on a slab, with a search for lower electronic states, 4 runs (72 to 74 atoms): 15 to 480 s each on 16 vCPUs (AMD EPYC, Intel Xeon).", "r²SCAN+rVV10 single point on a slab, with a search for lower electronic states, 2 runs (72 to 74 atoms): 139 to 302 s each on 16 vCPUs (AMD EPYC, Intel Xeon).", "optB88-vdW single point on a slab, with a search for lower electronic states, 2 runs (72 to 74 atoms): 33 to 42 s each on 16 vCPUs (AMD EPYC).", "RPBE single point on a slab, with a search for lower electronic states, 2 runs (72 to 74 atoms): 38 to 128 s each on 16 vCPUs (AMD EPYC, Intel Xeon).", "rev-vdW-DF2 force constants of an adsorbate by finite differences in the DFT code (74 atoms): 197 s on 16 vCPUs (AMD EPYC)."]}